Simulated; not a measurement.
{"formula": "Ga2O3", "space_group": "Pbcn", "property": "infrared spectrum", "method": {"name": "r²SCAN, from the harmonic vibrations at Γ and the Born charges", "program": "dft", "known_error": "In our tests of r²SCAN on 200 measured infrared and Raman lines of 41 crystals, half of the frequencies were within 1.6% and nine in ten within 7%, soft ones worst, but no intensity was compared with a measurement."}, "notes": ["By symmetry, the optical modes are 7Ag + 8B1g + 7B2g + 8B3g, seen in Raman spectra alone; 7B1u + 6B2u + 7B3u, seen in infrared spectra alone; and 7Au, seen in neither.", "The lines are at their harmonic, transverse frequencies. Stability away from Γ wasn't calculated. Intensities are areas, averaged over directions and for a mole of the formula as it's written. A relative one has the largest as 100, and is null where symmetry forbids the line. Brackets give the direction of the field that is absorbed. Only the main shares of the kinetic energy are given. A line with no motion named may still stretch bonds.", "The remaining notes are on the crystal's structure and ground state.", "The gap in r²SCAN is typically 20 to 30% too narrow, by our tests."], "caution": "Some of these results are doubtful; see the notes after them.", "values": {"infrared_active_lines": 20, "strongest_line_cm-1": 314, "its_intensity_km_per_mol": 675, "total_intensity_km_per_mol": 3651, "highest_polar_longitudinal_frequency_cm-1": 708, "lines": [{"frequency_cm-1": 139, "symmetry": "B1u (∥ c)", "relative_intensity": 0, "raman_active": false, "kinetic_energy": "Ga 90%"}, {"frequency_cm-1": 141, "symmetry": "B3u (∥ a)", "relative_intensity": 2, "raman_active": false, "kinetic_energy": "Ga 83%, O 17%"}, {"frequency_cm-1": 156, "symmetry": "B1g", "relative_intensity": null, "raman_active": true, "kinetic_energy": "Ga 96%"}, {"frequency_cm-1": 163, "symmetry": "B3g", "relative_intensity": null, "raman_active": true, "kinetic_energy": "Ga 96%"}, {"frequency_cm-1": 170, "symmetry": "Au", "relative_intensity": null, "raman_active": false, "kinetic_energy": "Ga 88%"}, {"frequency_cm-1": 172, "symmetry": "Au", "relative_intensity": null, "raman_active": false, "kinetic_energy": "Ga 97%"}, {"frequency_cm-1": 188, "symmetry": "Ag", "relative_intensity": null, "raman_active": true, "kinetic_energy": "Ga 96%"}, {"frequency_cm-1": 203, "symmetry": "B3g", "relative_intensity": null, "raman_active": true, "kinetic_energy": "Ga 93%"}, {"frequency_cm-1": 206, "symmetry": "B2u (∥ b)", "relative_intensity": 3, "raman_active": false, "kinetic_energy": "Ga 93%"}, {"frequency_cm-1": 208, "symmetry": "B1g", "relative_intensity": null, "raman_active": true, "kinetic_energy": "Ga 88%"}, {"frequency_cm-1": 216, "symmetry": "B2g", "relative_intensity": null, "raman_active": true, "kinetic_energy": "Ga 96%"}, {"frequency_cm-1": 220, "symmetry": "Ag", "relative_intensity": null, "raman_active": true, "kinetic_energy": "Ga 91%"}, {"frequency_cm-1": 230, "symmetry": "B3u (∥ a)", "relative_intensity": 16, "raman_active": false, "kinetic_energy": "Ga 90%"}, {"frequency_cm-1": 243, "symmetry": "B3g", "relative_intensity": null, "raman_active": true, "kinetic_energy": "Ga 99%"}, {"frequency_cm-1": 245, "symmetry": "B2g", "relative_intensity": null, "raman_active": true, "kinetic_energy": "Ga 94%"}, {"frequency_cm-1": 249, "symmetry": "B1u (∥ c)", "relative_intensity": 1, "raman_active": false, "kinetic_energy": "Ga 77%, O 23%"}, {"frequency_cm-1": 252, "symmetry": "B1g", "relative_intensity": null, "raman_active": true, "kinetic_energy": "Ga 96%"}, {"frequency_cm-1": 274, "symmetry": "B3u (∥ a)", "relative_intensity": 89, "raman_active": false, "kinetic_energy": "O 69%, Ga 31%", "motion": "stretches Ga–O"}, {"frequency_cm-1": 283, "symmetry": "Ag", "relative_intensity": null, "raman_active": true, "kinetic_energy": "Ga 64%, O 36%"}, {"frequency_cm-1": 287, "symmetry": "Au", "relative_intensity": null, "raman_active": false, "kinetic_energy": "Ga 99%"}, {"frequency_cm-1": 303, "symmetry": "B2g", "relative_intensity": null, "raman_active": true, "kinetic_energy": "O 86%"}, {"frequency_cm-1": 314, "symmetry": "B1u (∥ c)", "relative_intensity": 100, "raman_active": false, "kinetic_energy": "O 84%, Ga 16%"}, {"frequency_cm-1": 326, "symmetry": "Ag", "relative_intensity": null, "raman_active": true, "kinetic_energy": "O 66%, Ga 34%"}, {"frequency_cm-1": 336, "symmetry": "B2u (∥ b)", "relative_intensity": 42, "raman_active": false, "kinetic_energy": "Ga 58%, O 42%"}, {"frequency_cm-1": 337, "symmetry": "B3g", "relative_intensity": null, "raman_active": true, "kinetic_energy": "O 97%"}, {"frequency_cm-1": 357, "symmetry": "B3u (∥ a)", "relative_intensity": 37, "raman_active": false, "kinetic_energy": "O 95%", "motion": "stretches Ga–O"}, {"frequency_cm-1": 363, "symmetry": "B1u (∥ c)", "relative_intensity": 33, "raman_active": false, "kinetic_energy": "O 74%, Ga 26%", "motion": "stretches Ga–O"}, {"frequency_cm-1": 369, "symmetry": "B2u (∥ b)", "relative_intensity": 76, "raman_active": false, "kinetic_energy": "Ga 61%, O 39%"}, {"frequency_cm-1": 372, "symmetry": "B1g", "relative_intensity": null, "raman_active": true, "kinetic_energy": "O 87%"}, {"frequency_cm-1": 378, "symmetry": "Au", "relative_intensity": null, "raman_active": false, "kinetic_energy": "O 94%"}, {"frequency_cm-1": 380, "symmetry": "B2g", "relative_intensity": null, "raman_active": true, "kinetic_energy": "Ga 85%"}, {"frequency_cm-1": 411, "symmetry": "Ag", "relative_intensity": null, "raman_active": true, "kinetic_energy": "O 88%", "motion": "stretches Ga–O"}, {"frequency_cm-1": 421, "symmetry": "B3u (∥ a)", "relative_intensity": 35, "raman_active": false, "kinetic_energy": "O 89%", "motion": "stretches Ga–O"}, {"frequency_cm-1": 437, "symmetry": "B1u (∥ c)", "relative_intensity": 9, "raman_active": false, "kinetic_energy": "O 98%", "motion": "stretches Ga–O"}, {"frequency_cm-1": 444, "symmetry": "B1g", "relative_intensity": null, "raman_active": true, "kinetic_energy": "O 99%"}, {"frequency_cm-1": 448, "symmetry": "B3g", "relative_intensity": null, "raman_active": true, "kinetic_energy": "O 96%"}, {"frequency_cm-1": 462, "symmetry": "B2g", "relative_intensity": null, "raman_active": true, "kinetic_energy": "O 100%"}, {"frequency_cm-1": 480, "symmetry": "B1g", "relative_intensity": null, "raman_active": true, "kinetic_energy": "O 97%", "motion": "stretches Ga–O"}, {"frequency_cm-1": 482, "symmetry": "Au", "relative_intensity": null, "raman_active": false, "kinetic_energy": "O 91%", "motion": "stretches Ga–O"}, {"frequency_cm-1": 485, "symmetry": "B1u (∥ c)", "relative_intensity": 25, "raman_active": false, "kinetic_energy": "O 95%", "motion": "stretches Ga–O"}, {"frequency_cm-1": 486, "symmetry": "B2u (∥ b)", "relative_intensity": 53, "raman_active": false, "kinetic_energy": "O 90%", "motion": "stretches Ga–O"}, {"frequency_cm-1": 490, "symmetry": "B3g", "relative_intensity": null, "raman_active": true, "kinetic_energy": "O 98%", "motion": "stretches Ga–O"}, {"frequency_cm-1": 555, "symmetry": "Au", "relative_intensity": null, "raman_active": false, "kinetic_energy": "O 99%", "motion": "stretches Ga–O"}, {"frequency_cm-1": 555, "symmetry": "B3u (∥ a)", "relative_intensity": 2, "raman_active": false, "kinetic_energy": "O 97%", "motion": "stretches Ga–O"}, {"frequency_cm-1": 563, "symmetry": "B2u (∥ b)", "relative_intensity": 6, "raman_active": false, "kinetic_energy": "O 98%"}, {"frequency_cm-1": 569, "symmetry": "Ag", "relative_intensity": null, "raman_active": true, "kinetic_energy": "O 97%", "motion": "stretches Ga–O"}, {"frequency_cm-1": 595, "symmetry": "B3g", "relative_intensity": null, "raman_active": true, "kinetic_energy": "O 98%", "motion": "stretches Ga–O"}, {"frequency_cm-1": 602, "symmetry": "Ag", "relative_intensity": null, "raman_active": true, "kinetic_energy": "O 99%", "motion": "stretches Ga–O"}, {"frequency_cm-1": 612, "symmetry": "B3u (∥ a)", "relative_intensity": 0, "raman_active": false, "kinetic_energy": "O 98%", "motion": "stretches Ga–O"}, {"frequency_cm-1": 619, "symmetry": "B2g", "relative_intensity": null, "raman_active": true, "kinetic_energy": "O 97%", "motion": "stretches Ga–O"}, {"frequency_cm-1": 620, "symmetry": "B1g", "relative_intensity": null, "raman_active": true, "kinetic_energy": "O 99%", "motion": "stretches Ga–O"}, {"frequency_cm-1": 638, "symmetry": "B2u (∥ b)", "relative_intensity": 0, "raman_active": false, "kinetic_energy": "O 99%", "motion": "stretches Ga–O"}, {"frequency_cm-1": 646, "symmetry": "B1u (∥ c)", "relative_intensity": 10, "raman_active": false, "kinetic_energy": "O 91%", "motion": "stretches Ga–O"}, {"frequency_cm-1": 662, "symmetry": "Au", "relative_intensity": null, "raman_active": false, "kinetic_energy": "O 99%", "motion": "stretches Ga–O"}, {"frequency_cm-1": 665, "symmetry": "B2g", "relative_intensity": null, "raman_active": true, "kinetic_energy": "O 93%", "motion": "stretches Ga–O"}, {"frequency_cm-1": 733, "symmetry": "B3g", "relative_intensity": null, "raman_active": true, "kinetic_energy": "O 98%", "motion": "stretches Ga–O"}, {"frequency_cm-1": 736, "symmetry": "B1g", "relative_intensity": null, "raman_active": true, "kinetic_energy": "O 98%", "motion": "stretches Ga–O"}]}, "structure": {"cell": {"a": 7.351, "b": 4.996, "c": 5.11}, "sites": [["Ga", "8d", 0.1138, 0.2473, 0.0286], ["O", "4c", 0, 0.9525, 0.25], ["O", "8d", 0.1538, 0.3925, 0.3971]], "relaxed_in": "r²SCAN", "starting_structure": "a calculated one from the Materials Cloud three-dimensional crystals database, as copied in the data set Massive Atomic Diversity"}, "ground_state": {"method": "r²SCAN", "program": "dft", "energy_above_hull_meV_per_atom": 77, "magnetic_order": "none"}, "notes_on_the_results": {"notes": ["The second strongest line, at 274 cm⁻¹, is 89% as strong as the strongest, so a small error could make them change places.", "The Born charges, as means over directions and each element's atoms, are 3.32 for Ga and −2.21 for O.", "The remaining notes are on the crystal's structure and ground state.", "The crystal lies 77 meV per atom above another structure of this formula, a measured one (COD 2004987) in space group C2/m."]}, "run_times": {"this_property": ["r²SCAN DFPT Γ-point phonons, permittivity and Born charges with their ground state (20 atoms, 75 k-points, 75-point k-mesh for the density and further k-points of its own for the field's response): 37 s on 16 vCPUs (AMD EPYC)."]}}